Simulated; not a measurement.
{"step": "RuO(dmpd)* → RuO* + dmpd*", "abbreviations": {"dmpd": "2,4-dimethylpentadienyl, C7H11"}, "face": "Ru(10-11)", "about": "Part of a network of reactions for the thermal atomic layer deposition of Ru on itself. The slab was cut from the crystal at rev-vdW-DF2's lattice (a = 2.711, c = 4.276 Å), and is 6.5 Å thick, with its lowest 50% of atoms held. In rev-vdW-DF2 its surface energy is 10% above that of the lowest face that was tried, (0001). In rev-vdW-DF2's tests of this slab with Cl, CO and an adatom, a finer k-mesh than the energies' moved an energy of adsorption by up to 0.02 eV (1.0%), a wider cell (where the site was the same) by 0.008 eV (0.4%), and more held layers by 0.09 eV (4.8%), where the percentages are of those energies' mean size.", "method": "Plane-wave PAW DFT in our DFT code. rev-vdW-DF2 made the structures and vibrations, from starts that learned potentials proposed, and r²SCAN+rVV10, optB88-vdW and RPBE are single points on those structures. optB88-vdW is close kin to rev-vdW-DF2, so their agreement shows little, and RPBE has no dispersion, so it binds large fragments too weakly. A star marks what is adsorbed. Each fragment is alone in its cell on a clean face, where a film that grows is crowded and rough. Energies are electronic, with no zero-point energy unless they say so. The slab is Ru56, with its lowest 28 atoms held, in a cell of 0.93 nm² by 25 Å, with a dipole correction. Its k-mesh is 2×2 shifted for structures and 3×3 for energies, which are extrapolated from a Gaussian smearing of 0.2 eV. Each energy had a search for lower electronic states. rev-vdW-DF2's also tested for a magnet, and the other methods have spin only where it found one. Wavenumbers are with the slab held still, so by the reduced mass the stretch of a bond to one of its atoms is too low, by up to about half where that atom is much the lighter. Reactants and products are each at their lowest found, and apart, from runs that aren't among those timed here. Atoms count as bonded within 1.22 times the sum of their covalent radii plus 0.1 Å, and hollows of different stacking aren't told apart.", "search": "The learned potential PET-MAD began 32 scans, and refined the lowest, which it also tried at 24 other places. Another learned potential climbed from 32 copies of the lowest tops. DFT tried 1 of the lowest paths, and a lower one may exist. Moves between sites and conformers are taken to be faster than the step. One calculator jumped between all these structures, which is the likely cause of any warning on its trajectory's energy.", "known_errors": ["Against 15 barriers of small molecules on Ru, Rh, Ir and NiAl, derived from measurements (three are those of functionals that match molecular beams, one of them RPBE), the mean absolute error was 0.41 eV (46% of the mean size) in rev-vdW-DF2, 0.50 (55%) in r²SCAN+rVV10, 0.35 (39%) in optB88-vdW and 0.16 (18%) in RPBE. On average rev-vdW-DF2 put the 7 from the gas 0.56 eV (77%) too low, the 5 splittings on the surface 0.29 eV (31%) too low and the 3 recombinations 0.28 eV (22%) too high. In rev-vdW-DF2, 29 differences between them of over 0.2 eV (0.87 on average) were 58% off, and 86% had the right sign. So rev-vdW-DF2 missed our pass mark (0.2 eV and 25%, with differences under 50% off and 85% right in sign). RPBE met it. Trends between faces are barely tested. No measured case had a halogen, a precursor or a large ligand, or was on Mo or a silicide.", "In all 26 whole reactions that were checked against tabulated enthalpies (of metal halides, carbonyls and RuO₄), all four methods put the way from the gaseous precursor to the film too far uphill, by a mean 1.6 to 1.9 eV a molecule (47% to 57% of the mean size). Their spread doesn't show this error, and how it's shared among the steps is unknown.", "A random 162 steps were searched again on PET-MAD alone, about three times as hard and from another seed. In rev-vdW-DF2 its top was over 0.1 eV lower (about 14% of a typical barrier) in 24, and that much higher in 11. Only 10 of the lower ones were converged saddles that lead to the products, and those were at most 0.5 eV lower.", "As a test of the program alone, VASP made r²SCAN+rVV10 single points on the same structures for 1099 steps of smaller fragments without spin. Its barriers differed from our DFT code's by a mean 0.004 eV (0.6% of their mean size), and by at most 0.03."], "outcome": "The top is a saddle that was converged on DFT's forces, with a negative curvature along its mode. DFT relaxations from its two sides gave the structures before and after it. Those could stop at 0.05 eV/Å, so either may be a shelf and no true minimum.", "top_above_the_reactants_eV": {"rev-vdW-DF2": 0.48, "r²SCAN+rVV10": 0.5, "optB88-vdW": 0.55, "RPBE": 0.72, "range": "0.24 eV, 43% of their mean size (0.07 eV without RPBE)"}, "reaction_energy_eV": {"rev-vdW-DF2": -0.31, "r²SCAN+rVV10": -0.37, "optB88-vdW": -0.13, "RPBE": -0.04, "range": "0.33 eV, 155% of their mean size (0.24 eV without RPBE)", "signs": "agree"}, "rates": {"about": "By transition-state theory, at kT/h over the highest in free energy of the top and the two sides, with no tunnelling, diffusion or count of equivalent paths. Where two fragments meet, a constant is per site, and is to be multiplied by both coverages. The adsorbate's atoms vibrate harmonically on a rigid slab, with imaginary modes and those under 50 cm⁻¹ raised to that, which understates the entropy of what is loosely bound.", "°C": [200, 300, 400], "forward": {"rev-vdW-DF2_zero_point_change_to_the_top_eV": -0.09, "rev-vdW-DF2_prefactor_over_the_top_at_300_°C_per_s": "6.7e+12", "log10_rate_constant_per_s": {"rev-vdW-DF2": [8.6, 9.3, 9.9], "r²SCAN+rVV10": [8.4, 9.2, 9.8], "optB88-vdW": [7.8, 8.8, 9.4], "RPBE": [6.0, 7.3, 8.1], "range": [2.6, 2.0, 1.8], "range_without_RPBE": [0.8, 0.5, 0.5]}}, "backward": {"rev-vdW-DF2_zero_point_change_to_the_top_eV": -0.01, "rev-vdW-DF2_prefactor_over_the_top_at_300_°C_per_s": "1.3e+13", "log10_rate_constant_per_s": {"rev-vdW-DF2": [4.7, 6.2, 7.3], "r²SCAN+rVV10": [3.9, 5.5, 6.7], "optB88-vdW": [5.9, 7.2, 8.1], "RPBE": [5.0, 6.5, 7.5], "range": [2.0, 1.7, 1.4], "range_without_RPBE": [2.0, 1.7, 1.4]}}}, "in_rev-vdW-DF2": {"apart": {"RuO(dmpd)*": "Ru to 4 Ru; C to 2 Ru; C to 1 Ru; O to 3 Ru", "RuO*": "Ru to 4 Ru; O to 2 Ru", "dmpd*": "C to 2 Ru (×3); H to 1 Ru (×3); C to 1 Ru (×2)"}, "along_the_path": {"before": {"eV_against_the_top_on_the_structures_mesh": -0.23, "parting_Ru1–C10_Å": 2.15, "bonded": "Ru to 4 Ru; C to 1 Ru (×2); C to 3 Ru; O to 2 Ru"}, "top": {"eV_against_the_top_on_the_structures_mesh": 0.0, "parting_Ru1–C10_Å": 2.3, "bonded": "Ru to 5 Ru; C to 2 Ru (×2); C to 1 Ru (×2); O to 2 Ru"}, "after": {"eV_against_the_top_on_the_structures_mesh": -0.2, "parting_Ru1–C10_Å": 2.92, "bonded": "Ru to 4 Ru; C to 2 Ru; C to 1 Ru (×4); O to 2 Ru"}}, "at_the_top": {"bonds_to_the_slab_Å": {"Ru1–Ru(s)": [2.36, 2.46, 2.69, 2.88, 3.1], "C2–Ru(s)": [2.24, 2.5], "C5–Ru(s)": [2.2], "C12–Ru(s)": [2.19], "C13–Ru(s)": [2.23, 2.38], "O20–Ru(s)": [2.04, 2.04]}, "own_bonds_Å": {"C2–C5": 1.45, "C5–C6": 1.51, "Ru1–C10": 2.3, "C5–C10": 1.47, "C10–C12": 1.51, "C12–C13": 1.46, "C12–C16": 1.53, "Ru1–O20": 2.0}, "bader_charge_e": -1.13, "bader_charges_e": {"Ru1": 0.34, "C2": -0.22, "C5": -0.09, "C6": 0.03, "C10": -0.18, "C12": -0.08, "C13": -0.25, "C16": 0.03, "O20": -0.89}, "work_function_eV": {"clean": 5.2, "with_it": 4.08}, "d_band_centre_of_the_bonded_atoms_when_clean_eV": -1.38, "largest_move_of_a_slab_atom_Å": 0.18, "wavenumbers_cm-1": "128i 67 88 95 142 153 168 180 197 213 220 252 298 315 328 355 371 378 425 455 474 507 543 671 691 715 817 819 894 923 947 971 980 990 1003 1014 1114 1155 1234 1272 1304 1332 1351 1354 1394 1397 1416 1426 1439 2653 2693 2878 2898 2936 2969 2972 2976 2990 3042 3057", "structure_Å": "Ru1 0.00 0.00 1.48; C2 4.23 -0.19 1.90; H3 4.84 -1.07 2.13; H4 4.75 0.76 2.00; C5 2.86 -0.30 2.37; C6 2.49 -1.56 3.12; H7 2.93 -2.45 2.65; H8 2.87 -1.50 4.16; H9 1.40 -1.71 3.16; C10 1.93 0.83 2.40; H11 1.19 0.74 3.25; C12 2.46 2.23 2.24; C13 1.63 3.35 1.81; H14 1.88 4.32 2.28; H15 0.53 3.18 1.77; C16 3.51 2.65 3.27; H17 3.96 3.62 3.01; H18 4.32 1.92 3.40; H19 3.02 2.75 4.26; O20 -1.98 -0.17 1.66; Ru(s) 0.61 -1.63 -0.27; Ru(s) 0.64 1.28 -0.40; Ru(s) 2.81 -0.21 0.17; Ru(s) -2.05 -1.53 0.14; Ru(s) -2.00 1.21 0.15; Ru(s) 5.45 -0.15 -0.28; Ru(s) 2.88 2.60 0.12; Ru(s) 0.64 3.90 -0.28"}}, "run_times": ["a search for a fragment's poses with the learned potential PET-MAD (76 atoms): 882 s on 16 vCPUs (Intel Xeon).", "a search for a step's saddles with the learned potential PET-MAD (76 atoms): 1,480 s on 16 vCPUs (AMD EPYC).", "rev-vdW-DF2 search for a saddle and its ends in our DFT code, with the learned potential PET-MAD choosing the steps (76 atoms): 3,174 s on 16 vCPUs (Intel Xeon).", "rev-vdW-DF2 relaxation of a slab in our DFT code (56 atoms): 27 s on 16 vCPUs (AMD EPYC).", "rev-vdW-DF2 single point on a slab in our DFT code, with a search for lower electronic states, 3 runs (56 to 76 atoms): 19 to 447 s each on 16 vCPUs (AMD EPYC).", "r²SCAN+rVV10 single point on a slab in our DFT code, with a search for lower electronic states, 2 runs (56 to 76 atoms): 107 to 149 s each on 16 vCPUs (AMD EPYC).", "optB88-vdW single point on a slab in our DFT code, with a search for lower electronic states, 2 runs (56 to 76 atoms): 68 to 73 s each on 16 vCPUs (AMD EPYC, Intel Xeon).", "RPBE single point on a slab in our DFT code, with a search for lower electronic states, 2 runs (56 to 76 atoms): 29 to 157 s each on 16 vCPUs (AMD EPYC, Intel Xeon).", "searches for saddles and their ends with a learned potential, and not DFT (76 atoms): 30 s on one shared H100.", "rev-vdW-DF2 force constants of an adsorbate by finite differences in our DFT code, 4 runs (76 atoms): 343 to 625 s each on 16 vCPUs (AMD EPYC, Intel Xeon)."]}